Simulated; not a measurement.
{"formula": "Ag3IrCl2F6", "space_group": "C2/m", "property": "orbital make-up of the electronic states", "method": {"name": "r²SCAN, with Löwdin's projections of the states", "program": "our DFT code", "known_error": "In our tests on 61 crystals, our DFT code and VASP agreed within 0.05 eV on a centre and 1 point on a share nine times in ten, but another choice of orbitals often changes a share by 10 to 60% of itself, and typically moves a centre by 0.1 eV, or by 0.3 for an early metal's d and 0.7 for a metal's p."}, "notes": ["Our DFT code projects the states on free atoms' orbitals, made orthogonal by Löwdin's method, and our own script averages over energy, so counts and shares are approximate.", "A shell's centre is the mean energy of the middle 80% of its filled states, over all its element's atoms, and its marks are the means around their 10% and 90% points. Its count includes its share of the bonds, so a formally empty shell has one too.", "What a shell has below the lowest energy that is counted, as in the 2s bands of N, O and F, is left out, so its count can be short.", "Energies are from the Fermi level, and states are counted down to −12 eV. A shell may have gaps between its marks, so its centre is a mean and needn't be a level. Weight in a distant band can pull a mark far out, and the centre too.", "Densities of states are of both spins, and are converged to about 5%, except beside narrow peaks and in dips. Those at the Fermi level are averaged over about 0.1 eV, so beside a steep edge they take in its tail.", "The rest of the states lies in shells that aren't named, such as most elements' outer s, or in no orbital, as between the atoms. Most metals' empty p shells aren't projected on, so their neighbours' counts and shares take in part of that weight.", "These states are calculated without spin–orbit coupling, which would split Ir 5d.", "The remaining notes are on the crystal's structure and ground state.", "Without a U, r²SCAN can turn an insulating oxide or halide with moments into a metal.", "The magnetic orders were compared without spin–orbit coupling, which is strong on Ir, and can change which is lowest.", "r²SCAN can give a metal moments that are too large, or that the real one lacks, and can choose the wrong order."], "structure": {"cell": {"a": 13.126, "b": 6.729, "c": 4.565, "beta": 89.23}, "sites": [["Ag", "2a", 0, 0, 0], ["Ag", "4f", 0.25, 0.25, 0.5], ["Ir", "2d", 0, 0.5, 0.5], ["Cl", "4i", 0.1841, 0, 0.1578], ["F", "4i", 0.3827, 0, 0.7432], ["F", "8j", 0.067, 0.2911, 0.7141]], "relaxed_in": "r²SCAN", "starting_structure": "a calculated one from the Alexandria database"}, "values": {"filled_shells": {"Ag 4d": {"electrons_per_atom": 9.8, "centre_eV": -2.1, "lower_mark_eV": -4.0, "upper_mark_eV": -1.0}, "Ir 5d": {"electrons_per_atom": 6.3, "centre_eV": -4.23, "lower_mark_eV": -7.7, "upper_mark_eV": -0.5}, "Cl 3p": {"electrons_per_atom": 5.5, "centre_eV": -3.09, "lower_mark_eV": -4.9, "upper_mark_eV": -0.8}, "F 2p": {"electrons_per_atom": 5.5, "centre_eV": -4.94, "lower_mark_eV": -7.2, "upper_mark_eV": -2.7}}, "states_at_the_fermi_level_per_eV_per_atom": 0.071, "mean_states_per_eV_per_atom_in_ranges_from_the_fermi_level": {"−1.5 to 0 eV": 0.66, "−0.3 to 0 eV": 0.22, "0 to 0.3 eV": 0.52, "0 to 1.5 eV": 0.11}, "shares_at_the_fermi_level_percent": {"Ir 5d": 46, "F 2p": 27, "Ag 4d": 16, "Cl 3p": 8, "the rest": 2}, "states_at_the_fermi_level_per_eV_per_atom_of_its_element": {"Ag 4d": 0.044, "Ir 5d": 0.4, "Cl 3p": 0.036, "F 2p": 0.039}}, "ground_state": {"method": "r²SCAN", "program": "our DFT code", "energy_above_hull_meV_per_atom": 0, "magnetic_order": "antiferromagnetic"}, "notes_on_the_results": {"notes": ["Within 1.5 eV of the Fermi level the density of states, per eV and atom and averaged over about 0.1 eV, is highest (1.24) at −1.45 eV. It stays above half of that from −2.43 to −1.23 eV, which reaches beyond those 1.5 eV. Within 1.5 eV of the Fermi level it is lowest (0.000) at the upper end of that range.", "The remaining notes are on the crystal's structure and ground state.", "Spin–orbit coupling takes the ground state's density of states at the Fermi level from 0.07 to 0.30 per eV per atom."]}, "run_times": {"this_property": ["Our DFT code, r²SCAN single point with density of states (24 atoms, 144 k-points, 750-point k-mesh for the density of states, spin-polarised): 3.8 min on 16 vCPUs (Intel Xeon)."]}}